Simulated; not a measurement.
{"formula": "YMgInSe3", "space_group": "Cmcm", "property": "spin–orbit splittings at the band edges", "method": {"name": "r²SCAN with spin–orbit coupling", "program": "dft", "known_error": "In our tests on 11 semiconductors with no atom heavier than tellurium, r²SCAN's split-off energies were typically 5% under the measured ones (in Carrier and Wei, arXiv:cond-mat/0403409), while its gaps are usually too narrow, and its spin splittings have had only one test against measurement (Sakano et al., arXiv:1205.3005)."}, "notes": ["The bands, and so the gap, were made self-consistent with spin–orbit coupling, with no atom moved.", "The crystal has an inversion, which with time reversal keeps every level twofold, so no band's spins are split.", "Coordinates of k are in the reciprocal axes of the conventional cell.", "The remaining notes are on the crystal's structure and ground state.", "The gap in r²SCAN+rVV10 is typically 20 to 30% too narrow, by our tests."], "structure": {"cell": {"a": 4.174, "b": 14.069, "c": 11.097}, "sites": [["Y", "4a", 0, 0, 0], ["Mg", "4c", 0, 0.4522, 0.25], ["In", "4c", 0, 0.7398, 0.25], ["Se", "4c", 0, 0.063, 0.25], ["Se", "8f", 0, 0.3659, 0.0519]], "relaxed_in": "r²SCAN+rVV10", "starting_structure": "a calculated one from the Open Quantum Materials Database"}, "values": {"r²SCAN_gap_without_the_coupling_eV": 1.91, "r²SCAN_gap_with_the_coupling_eV": 1.89, "valence_top_at": "Γ", "conduction_bottom_at": "zone-boundary point k = (0.5, 0.5, 0.5)", "valence_spin_splitting_meV": 0, "valence_spin_splitting_coefficient_α_eV_Å": 0, "conduction_spin_splitting_meV": 0, "conduction_spin_splitting_coefficient_α_eV_Å": 0}, "ground_state": {"method": "r²SCAN+rVV10", "program": "dft", "energy_above_hull_meV_per_atom": 111, "magnetic_order": "none"}, "notes_on_the_results": {"notes": ["Without the coupling, neither edge is a threefold level that lies clear of the other bands, so no split-off energy is given."]}, "run_times": {"this_property": ["r²SCAN single point, 2 runs (12 atoms): 11 s (40 k-points) and 17 s (144 k-points) on 4 vCPUs (AMD EPYC).", "r²SCAN single point with band energies (12 atoms, 40 k-points, bands at 53 k-points): 8 s on 16 vCPUs (AMD EPYC).", "r²SCAN single point with band energies (12 atoms, 40 k-points, bands at 24 k-points): 14 s on 4 vCPUs (AMD EPYC).", "r²SCAN+SOC single point with band energies (12 atoms, 40 k-points, with a search for the band edges over many further k-points): 19 s on 16 vCPUs (AMD EPYC).", "Together these used 10 vCPU-minutes."]}}